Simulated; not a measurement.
{"formula": "Fr2NaCrCl6", "space_group": "Fm-3m", "property": "magnetic ordering temperature, exchange couplings and magnons", "method": {"name": "r²SCAN+U+rVV10 (U = 1 eV on Cr) fit to collinear orders' energies, with a classical Monte Carlo", "program": "The DFT code and UppASD 6.0.2", "known_error": "On oxides and fluorides with a U it was mostly too low, and came within a quarter of the measured ordering temperature for 7 of 9 in our first test but only 1 of 11 in a second, where it gave 0.1 to 2 times the measured one, and it was far too high for a ferromagnetic iodide."}, "notes": ["The couplings are from the energies of collinear orders, with the relaxed crystal held. 8 runs were made, in cells of up to 40 atoms. The k-meshes have 12 to 36 points.", "The Curie–Weiss temperature is much rougher than an ordering temperature, and can have the wrong sign where couplings compete.", "A coupling's neighbours are the number of such pairs that an atom of its first site has, on average.", "With the same couplings, quantum spins S would have mean-field and Curie–Weiss temperatures (S + 1)/S times as large as these classical ones.", "With a U the couplings and magnons may still be too strong. Classical spins order too low, which can hide that in the temperature.", "The values leave out spin–orbit coupling.", "The remaining notes are on the crystal's structure and ground state.", "Nearly all the compounds of Fr from which the hull is built are copies of like elements' compounds, so a missing competing phase is likelier than usual.", "In our tests on five chlorides and bromides, the gap in r²SCAN with a U was up to 1.5 eV too narrow.", "r²SCAN+U+rVV10 can choose the wrong magnetic order, or give one to a crystal that really has none."], "caution": "Some of these results are doubtful; see the notes after them.", "values": {"neel_temperature_K": null, "mean_field_temperature_K": 1.9, "curie_weiss_temperature_K": -5.6, "model_keeps_the_order": true, "magnon_bandwidth_meV": 0.65, "fastest_magnon_speed_km_per_s": 0.51, "mean_spins_with_what_they_induce_μB": {"Cr": 3.0}, "chief_couplings": [{"pair": "Cr–Cr", "distance_Å": 7.29, "neighbours": 12, "spins": "67% opposed", "J_meV": -0.12}]}, "structure": {"cell": {"a": 10.304}, "sites": [["Fr", "8c", 0.25, 0.25, 0.25], ["Na", "4a", 0, 0, 0], ["Cr", "4b", 0.5, 0.5, 0.5], ["Cl", "24e", 0.2697, 0, 0]], "relaxed_in": "r²SCAN+U+rVV10 (U = 1 eV on Cr)", "starting_structure": "a guess, made by putting other elements into another crystal's structure, with its cell estimated from like compounds, by learned potentials and a fit to DFT's volumes"}, "ground_state": {"method": "r²SCAN+U+rVV10", "program": "dft", "energy_above_hull_meV_per_atom": 0, "magnetic_order": "antiferromagnetic"}, "notes_on_the_results": {"notes": ["They are fitted to E = −Σ J e·e over pairs of unit vectors, so a positive J favours parallel spins. There is 1 coupling, out to 7.3 Å, which takes in those of longer bonds. The fit misses the energies by 0.00 meV per spin, where those energies span 0.97 meV per spin.", "All of one atom's couplings add up to: Cr +0.49 meV. In such a sum each counts as positive where it favours this order. In the model, parallel spins lie 0.97 meV per spin above this order, with the structure held.", "In the model this order is stable against every small turn, so no spiral, canting or other order lies lower.", "In a classical Monte Carlo (UppASD) it orders at 0.62 K, against 1.9 K in mean field. In two directions or three the order has next to no stiffness against a slow twist, since its couplings are weak there, or cancel. The Monte Carlo's figure then rests on what little holds the order together, and on the shape of the sample that was simulated, so it isn't given as a value. Whether and where the real crystal orders would also depend on quantum fluctuations and on the anisotropy, which is left out.", "The magnons are from linear spin-wave theory without anisotropy. The long waves' speed in the slowest direction couldn't be settled.", "The remaining notes are on the crystal's structure and ground state.", "The spins lie 7.3 Å or more apart and hardly couple, so they would be paramagnetic at all but the lowest temperatures."]}, "run_times": {"this_property": ["r²SCAN+U+rVV10 single point, 6 runs (spin-polarised): from 31 s (20 atoms, 36 k-points) to 1.9 min (40 atoms, 12 k-points) on 16 vCPUs, summing to 6.3 min.", "r²SCAN+U+rVV10 single point, 2 runs (20 atoms, 25 k-points, spin-polarised): 2.8 to 3.2 min each on 4 vCPUs (Intel Xeon).", "UppASD, classical Heisenberg Monte Carlo temperature scan with the model's ground state and spin waves (2 spins and 12 couplings per cell, supercells of some thousands of spins): 22 s on 16 vCPUs (AMD EPYC).", "Together these used 2.2 vCPU-hours."]}}